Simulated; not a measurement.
{"subject": "A step of wet etching: the Ge–O bond of GeF₃–OSi(OH)₃, attacked in water by HF₂⁻, with 3 further water molecules", "context": "The cluster is a free molecule that stands for one site of a silicate of Ge, with no lattice to hold it. The etchant is met in buffered and dilute HF. Clusters and etchants are crossed systematically, so this needn't be a workable etch, and one step's rate isn't a film's etch rate.", "cluster_smiles": "O[Si](O)(O)[O:2][Ge:1]([F])([F])[F]", "etchant_smiles": "[F-:3].F", "numbered_atoms": "1 is the centre, 2 leaves it, and 3 or an atom like it attacks. Protons on N, O, S and halogens are free to move, so the names are of the starting forms.", "total_charge": -1, "method": {"search": "A learned potential (OrbMol-v2), with a correction for the solvent that we fitted to DFT, searched at random for the complexes, intermediates and saddles, with protons passing directly or by way of the other molecules. It kept only paths on which the named etchant breaks the named bond, though a water may bind the centre too, and which leave the cluster's other bonds whole. So an attack by another of the molecules, on another bond or on a capping group may be faster. Most of that search ran on a quicker network that we taught to copy the potential, which then refined the lowest. All structures are closed shells, so no path by way of radicals, or of the solid's own electrons and holes, was searched.", "structures_and_vibrations": "B3LYP-D4 in PySCF, in a C-PCM continuum of water with SMD's radii (but at least 2 Å for metals), then converged the lowest candidates, followed each saddle downhill to both its ends by relaxations in short steps, and gave the vibrations, by differences of its forces. Its basis is def2-SVP on H to F, and def2-TZVP on heavier atoms without the main groups' f functions, with diffuse functions on N, chalcogens and halogens. Every structure, vibration and energy here is from DFT or beyond. ", "energies": "Final energies are single points by PySCF, in the def2-TZVPD basis with density fitting, in SMD's continuum of water at 25 °C, with SMD18's radii for Br and I and at least 2 Å for each metal. Elements past Kr have def2's scalar-relativistic core potentials, and there is no other relativity, no spin–orbit coupling and no counterpoise correction. The second continuum is C-PCM, with 1.2 times the van der Waals radii (1.32 Å for H, and at least 2.4 Å for metals) and no surface tensions. The values in a vacuum are on the same structures. There most ions with two or more negative charges don't bind their last electrons, which only the basis holds in. CCSD(T) is a composite estimate of its basis limit in a vacuum, with ωB97M-V's solvation energy added: Hartree–Fock in quadruple zeta, MP2's correlation extrapolated from triple and quadruple zeta (both by PySCF), and Psi4's DLPNO-CCSD(T) less its local MP2 in triple zeta, with its normal cut-offs, but for a tight one on pairs and looser ones on triples. The bases are jun-cc-pV(n+d)Z for H, B to F and Al to Cl, cc-pwCVnZ for the d block, and aug-cc-pwCVnZ less its highest diffuse shell for the heavier p block, with core potentials from Cu on. The d block's outer cores and the heavier p block's d shells are correlated, and other cores are frozen. On 14 small reactions of ours, the local approximation was 0.014 eV (0.6% of their mean size) from canonical CCSD(T) on average, and at most 0.04 eV (3%), and bound every complex a little too weakly.", "charges_and_bond_orders": "Charges, Wiberg's bond orders (both in intrinsic atomic orbitals) and frontier levels are ωB97M-V's in SMD. Atoms are numbered by their lines in that point's own structure, and angles are in degrees.", "free_energies": "A free energy adds to each method's energy the zero-point and thermal terms of a rigid rotor and harmonic oscillator, with Grimme's free-rotor entropy for soft modes, at 1 mol/L. Each state is the lowest arrangement that was found for it, with no symmetry number or entropy of conformers, so values are for one bond. Changes of conformer and of hydrogen bonds, the moves of protons away from an intermediate's centre or within the reactants' and products' complexes, and a metal's uptake of water are all taken to be fast.", "barriers_and_rates": "The barrier is the largest rise in free energy along the path, from the separate reactants, their complex, or any intermediate that is reached before that rise's top. B3LYP-D4, with estimated thermal terms, judges which minima off the path are so reached. But where such a minimum seemed deep enough to raise the barrier, and its way in lay within about 30 kJ/mol of that top, ωB97M-V at 25 °C settles it for all methods. Every method's barrier is along the path that is lowest by ωB97M-V, which needn't be its own lowest. Rates are Eyring's, with no tunnelling or recrossing. The continuum is that of pure water at 25 °C at every temperature, which is a rough stand-in for a hot or concentrated bath, and its own entropy is counted in the energy. Bringing molecules together costs a gas's entropy here, so a barrier from the separate reactants probably grows too fast with temperature, by roughly 15 kJ/mol in 100 K, and these rates give no reliable activation energy."}, "known_errors": "These calculations missed their check against measurements, in every method. On 31 measured rates of molecules in water, ωB97M-V's barriers are 13 kJ/mol (17%) off on average, which is over a hundredfold in rate. It orders 49 of 53 clearly different pairs of molecules' rates rightly, but its differences are about as far off as the measured ones are large. Against 19 etch rates of Si, Ge and their compounds, each taken as one site's barrier, it's 27 kJ/mol (30%) off, and orders only 16 of 21 clear pairs rightly, so it doesn't predict selectivities. Its 22 activation energies are 30 kJ/mol (51%) too low on average. No molecule tested an oxidation, fluoride's attack on Si, or any bond of Si or Ge but Si–O, and nothing tested HfO₂, ZrO₂, a low-k film or any III–V compound but AlN. In our own tests, three new searches in place of the one, with an earlier and less thorough way of following them up, moved 102 barriers by 4 kJ/mol (6%) on average, 13 of them by over 10, and by at most 26. Converging and vibrating the structures again in a triple-zeta basis on every atom moved 21 smaller cases' barriers by 1.2 kJ/mol (1.4%) on average, and by at most 4. The forces leave out the grid's response. Adding it, on a finer grid, moved 34 structures' free energies by 0.3 kJ/mol on average (0.4% of a typical barrier), and by at most 3.", "separate_reactants": {"about": "The zero of every level is the cluster alone at 1 mol/L, and the etchant together with its waters at 1 mol/L, each in the continuum. The etchant's waters are arranged as in a further search, for forms with fewer hydrogen bonds, whose softer vibrations lower the free energy. ", "cluster": {"centre": "Ge6", "centre's_charge": 2.02, "centre's_neighbours": [{"atoms": "Ge6–O5", "group": "O(Si), which leaves", "length_ang": 1.718, "bond_order": 0.82, "charge": -0.96, "hydrogen_bonds_accepted": 0}, {"atoms": "Ge6–F7", "group": "F", "length_ang": 1.729, "bond_order": 0.68, "charge": -0.54, "hydrogen_bonds_accepted": 0, "angle_from_the_leaving_atom": 113}, {"atoms": "Ge6–F8", "group": "F", "length_ang": 1.729, "bond_order": 0.68, "charge": -0.54, "hydrogen_bonds_accepted": 0, "angle_from_the_leaving_atom": 113}, {"atoms": "Ge6–F9", "group": "F", "length_ang": 1.726, "bond_order": 0.69, "charge": -0.54, "hydrogen_bonds_accepted": 0, "angle_from_the_leaving_atom": 110}], "highest_filled_eV": -11.735, "lowest_empty_eV": 0.111}, "etchant_with_its_waters": {"molecules": "HF₂⁻ + 3 H₂O", "highest_filled_eV": -11.33, "imaginary_modes_counted_as_real_per_cm": ["52i"]}}, "mechanism": "associative: the centre takes a new group, and the bond breaks afterwards", "lowest_path_found": [{"point": "held point 1", "what": "No lower saddle was found for this part, in which Ge6–F10 forms and H18 moves from F10 to F11. In its place this is the structure relaxed with Ge6–F10 held apart, from which DFT falls to the bonded side when it's let go.", "force_left_on_that_bond_eV_per_ang": 0.05, "free_energy_at_25_C_kJ_per_mol": {"ωB97M-V": 17.1, "PBE0-D3(BJ)": 10.8, "r²SCAN-D4": 3.4, "LC-ωPBE-D3(BJ)": 20.0, "ωB97M-V in C-PCM": 11.2}, "energy_without_thermal_terms_by_ωB97M-V_kJ_per_mol": -64.7, "centre": "Ge6", "centre's_charge": 2.0, "centre's_neighbours": [{"atoms": "Ge6–O5", "group": "O(Si), which leaves", "length_ang": 1.71, "bond_order": 0.85, "charge": -0.96, "hydrogen_bonds_accepted": 0}, {"atoms": "Ge6–F7", "group": "F", "length_ang": 1.733, "bond_order": 0.67, "charge": -0.54, "hydrogen_bonds_accepted": 0, "angle_from_the_leaving_atom": 111}, {"atoms": "Ge6–F8", "group": "F", "length_ang": 1.728, "bond_order": 0.68, "charge": -0.54, "hydrogen_bonds_accepted": 0, "angle_from_the_leaving_atom": 111}, {"atoms": "Ge6–F9", "group": "F", "length_ang": 1.731, "bond_order": 0.67, "charge": -0.54, "hydrogen_bonds_accepted": 0, "angle_from_the_leaving_atom": 116}, {"atoms": "Ge6–F10", "group": "FH", "length_ang": 3.368, "bond_order": 0, "charge": -0.61, "hydrogen_bonds_accepted": 1, "angle_from_the_leaving_atom": 75}]}, {"point": "intermediate 1", "what": "an adduct", "molecules": "GeSiH₃O₄F₄⁻ + HF + 3 H₂O", "free_energy_at_25_C_kJ_per_mol": {"ωB97M-V": -55.2, "PBE0-D3(BJ)": -54.2, "r²SCAN-D4": -67.4, "LC-ωPBE-D3(BJ)": -46.7, "ωB97M-V in C-PCM": -61.2}, "energy_without_thermal_terms_by_ωB97M-V_kJ_per_mol": -142.7, "centre": "Ge6", "centre's_charge": 1.92, "centre's_neighbours": [{"atoms": "Ge6–O5", "group": "O(Si), which leaves", "length_ang": 1.76, "bond_order": 0.73, "charge": -0.99, "hydrogen_bonds_accepted": 0}, {"atoms": "Ge6–F7", "group": "F", "length_ang": 1.771, "bond_order": 0.61, "charge": -0.58, "hydrogen_bonds_accepted": 0, "angle_from_the_leaving_atom": 122}, {"atoms": "Ge6–F8", "group": "F", "length_ang": 1.767, "bond_order": 0.62, "charge": -0.58, "hydrogen_bonds_accepted": 0, "angle_from_the_leaving_atom": 117}, {"atoms": "Ge6–F9", "group": "F", "length_ang": 1.835, "bond_order": 0.51, "charge": -0.59, "hydrogen_bonds_accepted": 1, "angle_from_the_leaving_atom": 92}, {"atoms": "Ge6–F10", "group": "F", "length_ang": 1.83, "bond_order": 0.51, "charge": -0.59, "hydrogen_bonds_accepted": 1, "angle_from_the_leaving_atom": 95}]}, {"point": "saddle 1", "what": "Between the two ends of its descents, Ge6–O13 forms.", "unstable_mode_per_cm": "73i", "that_mode_mostly_changes": ["Ge6–O13"], "free_energy_at_25_C_kJ_per_mol": {"ωB97M-V": -40.5, "PBE0-D3(BJ)": -36.6, "r²SCAN-D4": -52.9, "LC-ωPBE-D3(BJ)": -30.3, "ωB97M-V in C-PCM": -48.8}, "energy_without_thermal_terms_by_ωB97M-V_kJ_per_mol": -129.6, "centre": "Ge6", "centre's_charge": 1.91, "centre's_neighbours": [{"atoms": "Ge6–O5", "group": "O(Si), which leaves", "length_ang": 1.776, "bond_order": 0.71, "charge": -0.98, "hydrogen_bonds_accepted": 0}, {"atoms": "Ge6–F7", "group": "F", "length_ang": 1.827, "bond_order": 0.52, "charge": -0.59, "hydrogen_bonds_accepted": 1, "angle_from_the_leaving_atom": 89}, {"atoms": "Ge6–F8", "group": "F", "length_ang": 1.776, "bond_order": 0.61, "charge": -0.58, "hydrogen_bonds_accepted": 0, "angle_from_the_leaving_atom": 142}, {"atoms": "Ge6–F9", "group": "F", "length_ang": 1.765, "bond_order": 0.61, "charge": -0.58, "hydrogen_bonds_accepted": 0, "angle_from_the_leaving_atom": 110}, {"atoms": "Ge6–F11", "group": "F", "length_ang": 1.829, "bond_order": 0.52, "charge": -0.6, "hydrogen_bonds_accepted": 1, "angle_from_the_leaving_atom": 92}, {"atoms": "Ge6–O13", "group": "OH₂", "length_ang": 3.115, "bond_order": 0.04, "charge": -0.73, "hydrogen_bonds_accepted": 1, "angle_from_the_leaving_atom": 73}]}, {"point": "intermediate 2", "what": "an adduct", "molecules": "GeSiH₅O₅F₄⁻ + HF + 2 H₂O", "free_energy_at_25_C_kJ_per_mol": {"ωB97M-V": -74.1, "PBE0-D3(BJ)": -65.5, "r²SCAN-D4": -87.4, "LC-ωPBE-D3(BJ)": -63.0, "ωB97M-V in C-PCM": -80.4}, "energy_without_thermal_terms_by_ωB97M-V_kJ_per_mol": -168.5, "centre": "Ge6", "centre's_charge": 1.85, "centre's_neighbours": [{"atoms": "Ge6–O5", "group": "O(Si), which leaves", "length_ang": 1.856, "bond_order": 0.57, "charge": -0.98, "hydrogen_bonds_accepted": 1}, {"atoms": "Ge6–F7", "group": "F", "length_ang": 1.81, "bond_order": 0.54, "charge": -0.62, "hydrogen_bonds_accepted": 0, "angle_from_the_leaving_atom": 95}, {"atoms": "Ge6–F8", "group": "F", "length_ang": 1.817, "bond_order": 0.54, "charge": -0.62, "hydrogen_bonds_accepted": 0, "angle_from_the_leaving_atom": 173}, {"atoms": "Ge6–F9", "group": "F", "length_ang": 1.818, "bond_order": 0.52, "charge": -0.62, "hydrogen_bonds_accepted": 0, "angle_from_the_leaving_atom": 90}, {"atoms": "Ge6–F10", "group": "F", "length_ang": 1.84, "bond_order": 0.5, "charge": -0.62, "hydrogen_bonds_accepted": 1, "angle_from_the_leaving_atom": 91}, {"atoms": "Ge6–O13", "group": "OH₂", "length_ang": 2.019, "bond_order": 0.39, "charge": -0.68, "hydrogen_bonds_accepted": 0, "angle_from_the_leaving_atom": 89}]}, {"point": "saddle 2", "what": "Between the two ends of its descents, H18 moves from F10 to O13, H22 moves from O13 to O5 and H24 moves from O14 to F10.", "unstable_mode_per_cm": "328i", "that_mode_mostly_changes": ["O13–H22", "O5–H22"], "free_energy_at_25_C_kJ_per_mol": {"ωB97M-V": -58.1, "PBE0-D3(BJ)": -53.0, "r²SCAN-D4": -79.7, "LC-ωPBE-D3(BJ)": -51.0, "ωB97M-V in C-PCM": -63.6}, "energy_without_thermal_terms_by_ωB97M-V_kJ_per_mol": -146.1, "centre": "Ge6", "centre's_charge": 1.86, "centre's_neighbours": [{"atoms": "Ge6–O5", "group": "OH(Si), which leaves", "length_ang": 1.974, "bond_order": 0.43, "charge": -0.88, "hydrogen_bonds_accepted": 0}, {"atoms": "Ge6–F7", "group": "F", "length_ang": 1.805, "bond_order": 0.54, "charge": -0.62, "hydrogen_bonds_accepted": 0, "angle_from_the_leaving_atom": 89}, {"atoms": "Ge6–F8", "group": "F", "length_ang": 1.809, "bond_order": 0.54, "charge": -0.62, "hydrogen_bonds_accepted": 0, "angle_from_the_leaving_atom": 89}, {"atoms": "Ge6–F9", "group": "F", "length_ang": 1.831, "bond_order": 0.5, "charge": -0.61, "hydrogen_bonds_accepted": 0, "angle_from_the_leaving_atom": 87}, {"atoms": "Ge6–F11", "group": "F", "length_ang": 1.808, "bond_order": 0.55, "charge": -0.62, "hydrogen_bonds_accepted": 0, "angle_from_the_leaving_atom": 178}, {"atoms": "Ge6–O14", "group": "OH₂", "length_ang": 1.926, "bond_order": 0.49, "charge": -0.72, "hydrogen_bonds_accepted": 0, "angle_from_the_leaving_atom": 89}], "other_changing_bonds": [{"atoms": "O5–H22", "length_ang": 1.139, "bond_order": 0.48}, {"atoms": "F10–H18", "length_ang": 1.491, "bond_order": 0.17}, {"atoms": "F10–H24", "length_ang": 1.316, "bond_order": 0.27}, {"atoms": "O13–H18", "length_ang": 1.02, "bond_order": 0.67}, {"atoms": "O13–H22", "length_ang": 1.295, "bond_order": 0.34}, {"atoms": "O14–H24", "length_ang": 1.081, "bond_order": 0.56}]}, {"point": "intermediate 3", "what": "an adduct", "molecules": "GeSiH₅O₅F₄⁻ + HF + 2 H₂O", "free_energy_at_25_C_kJ_per_mol": {"ωB97M-V": -63.2, "PBE0-D3(BJ)": -54.9, "r²SCAN-D4": -79.6, "LC-ωPBE-D3(BJ)": -52.9, "ωB97M-V in C-PCM": -71.1}, "energy_without_thermal_terms_by_ωB97M-V_kJ_per_mol": -150.7, "centre": "Ge6", "centre's_charge": 1.85, "centre's_neighbours": [{"atoms": "Ge6–O5", "group": "OH(Si), which leaves", "length_ang": 2.04, "bond_order": 0.36, "charge": -0.84, "hydrogen_bonds_accepted": 0}, {"atoms": "Ge6–F7", "group": "F", "length_ang": 1.807, "bond_order": 0.54, "charge": -0.62, "hydrogen_bonds_accepted": 0, "angle_from_the_leaving_atom": 88}, {"atoms": "Ge6–F8", "group": "F", "length_ang": 1.812, "bond_order": 0.54, "charge": -0.62, "hydrogen_bonds_accepted": 0, "angle_from_the_leaving_atom": 86}, {"atoms": "Ge6–F9", "group": "F", "length_ang": 1.836, "bond_order": 0.49, "charge": -0.61, "hydrogen_bonds_accepted": 1, "angle_from_the_leaving_atom": 86}, {"atoms": "Ge6–F11", "group": "F", "length_ang": 1.807, "bond_order": 0.55, "charge": -0.62, "hydrogen_bonds_accepted": 0, "angle_from_the_leaving_atom": 177}, {"atoms": "Ge6–O14", "group": "OH", "length_ang": 1.872, "bond_order": 0.56, "charge": -0.78, "hydrogen_bonds_accepted": 1, "angle_from_the_leaving_atom": 89}]}, {"point": "saddle 3", "what": "Between the two ends of its descents, Ge6–O5 breaks.", "unstable_mode_per_cm": "46i", "that_mode_mostly_changes": ["O5–Ge6"], "free_energy_at_25_C_kJ_per_mol": {"ωB97M-V": -37.2, "PBE0-D3(BJ)": -32.1, "r²SCAN-D4": -47.4, "LC-ωPBE-D3(BJ)": -26.5, "ωB97M-V in C-PCM": -46.2}, "energy_without_thermal_terms_by_ωB97M-V_kJ_per_mol": -123.5, "centre": "Ge6", "centre's_charge": 1.91, "centre's_neighbours": [{"atoms": "Ge6–O5", "group": "OH(Si), which leaves", "length_ang": 3.155, "bond_order": 0.04, "charge": -0.93, "hydrogen_bonds_accepted": 0}, {"atoms": "Ge6–F7", "group": "F", "length_ang": 1.803, "bond_order": 0.56, "charge": -0.61, "hydrogen_bonds_accepted": 0, "angle_from_the_leaving_atom": 92}, {"atoms": "Ge6–F8", "group": "F", "length_ang": 1.777, "bond_order": 0.6, "charge": -0.58, "hydrogen_bonds_accepted": 0, "angle_from_the_leaving_atom": 70}, {"atoms": "Ge6–F9", "group": "F", "length_ang": 1.835, "bond_order": 0.51, "charge": -0.59, "hydrogen_bonds_accepted": 1, "angle_from_the_leaving_atom": 80}, {"atoms": "Ge6–F11", "group": "F", "length_ang": 1.767, "bond_order": 0.6, "charge": -0.59, "hydrogen_bonds_accepted": 0, "angle_from_the_leaving_atom": 172}, {"atoms": "Ge6–O14", "group": "OH", "length_ang": 1.795, "bond_order": 0.7, "charge": -0.8, "hydrogen_bonds_accepted": 1, "angle_from_the_leaving_atom": 73}]}, {"point": "the products' complex", "molecules": "GeH₂OF₅⁻ + SiH₄O₄ + 2 H₂O", "free_energy_at_25_C_kJ_per_mol": {"ωB97M-V": -90.5, "PBE0-D3(BJ)": -81.2, "r²SCAN-D4": -103.6, "LC-ωPBE-D3(BJ)": -76.5, "ωB97M-V in C-PCM": -95.4}, "energy_without_thermal_terms_by_ωB97M-V_kJ_per_mol": -187.2, "centre": "Ge6", "centre's_charge": 1.88, "centre's_neighbours": [{"atoms": "Ge6–O5", "group": "OH(Si), which leaves", "length_ang": 5.029, "bond_order": 0, "charge": -0.89, "hydrogen_bonds_accepted": 1}, {"atoms": "Ge6–F7", "group": "F", "length_ang": 1.806, "bond_order": 0.55, "charge": -0.62, "hydrogen_bonds_accepted": 0}, {"atoms": "Ge6–F8", "group": "F", "length_ang": 1.843, "bond_order": 0.49, "charge": -0.6, "hydrogen_bonds_accepted": 1}, {"atoms": "Ge6–F9", "group": "F", "length_ang": 1.811, "bond_order": 0.54, "charge": -0.63, "hydrogen_bonds_accepted": 0}, {"atoms": "Ge6–F10", "group": "F", "length_ang": 1.811, "bond_order": 0.54, "charge": -0.63, "hydrogen_bonds_accepted": 0}, {"atoms": "Ge6–F11", "group": "F", "length_ang": 1.833, "bond_order": 0.5, "charge": -0.6, "hydrogen_bonds_accepted": 1}, {"atoms": "Ge6–O13", "group": "OH₂", "length_ang": 1.969, "bond_order": 0.44, "charge": -0.69, "hydrogen_bonds_accepted": 0}], "imaginary_modes_counted_as_real_per_cm": ["34i"]}], "barrier": {"at_25_C_kJ_per_mol": {"ωB97M-V": 36.9, "PBE0-D3(BJ)": 33.5, "r²SCAN-D4": 40.0, "LC-ωPBE-D3(BJ)": 36.5, "ωB97M-V in C-PCM": 34.2}, "range_over_the_methods_kJ_per_mol": 6.5, "that_range_as_percent_of_ωB97M-V's_barrier": 18, "by_ωB97M-V_it_runs": "from intermediate 2 to saddle 3", "its_parts_by_ωB97M-V_kJ_per_mol": {"energy_in_a_vacuum": 40.4, "the_continuum": 4.6, "zero_point_energy": -4.8, "thermal_enthalpy": 1.8, "minus_T_times_entropy": -5.1}, "the_same_rise_by_the_structures'_B3LYP-D4_kJ_per_mol": 37.4}, "rates": [{"celsius": 25, "barrier_by_ωB97M-V_kJ_per_mol": 36.9, "log10_of_the_rate_per_second_with_1_mol_per_L_of_etchant": {"ωB97M-V": 6.3, "PBE0-D3(BJ)": 6.9, "r²SCAN-D4": 5.8, "LC-ωPBE-D3(BJ)": 6.4, "ωB97M-V in C-PCM": 6.8}}, {"celsius": 80, "barrier_by_ωB97M-V_kJ_per_mol": 36.4, "log10_of_the_rate_per_second_with_1_mol_per_L_of_etchant": {"ωB97M-V": 7.5, "PBE0-D3(BJ)": 8.0, "r²SCAN-D4": 7.0, "LC-ωPBE-D3(BJ)": 7.5, "ωB97M-V in C-PCM": 7.9}}], "no_reactants'_complex": "By ωB97M-V at 25 °C, the lowest that was found lies above both the separate reactants and a saddle or held point that leads on from it, so it's left out, and the path starts from the separate reactants.", "another_path": {"mechanism": "associative: the centre takes a new group, and the bond breaks afterwards", "points": ["held point 1", "intermediate 1", {"point": "saddle 4", "what": "Between the two ends of its descents, Ge6–F11 forms.", "unstable_mode_per_cm": "84i", "that_mode_mostly_changes": ["Ge6–F11"], "free_energy_at_25_C_kJ_per_mol": {"ωB97M-V": -37.0, "PBE0-D3(BJ)": -34.3, "r²SCAN-D4": -53.4, "LC-ωPBE-D3(BJ)": -28.3, "ωB97M-V in C-PCM": -42.8}, "energy_without_thermal_terms_by_ωB97M-V_kJ_per_mol": -126.1, "centre": "Ge6", "centre's_charge": 1.9, "centre's_neighbours": [{"atoms": "Ge6–O5", "group": "O(Si), which leaves", "length_ang": 1.785, "bond_order": 0.7, "charge": -0.98, "hydrogen_bonds_accepted": 0}, {"atoms": "Ge6–F7", "group": "F", "length_ang": 1.77, "bond_order": 0.59, "charge": -0.59, "hydrogen_bonds_accepted": 0, "angle_from_the_leaving_atom": 108}, {"atoms": "Ge6–F8", "group": "F", "length_ang": 1.778, "bond_order": 0.6, "charge": -0.58, "hydrogen_bonds_accepted": 0, "angle_from_the_leaving_atom": 146}, {"atoms": "Ge6–F9", "group": "F", "length_ang": 1.814, "bond_order": 0.54, "charge": -0.61, "hydrogen_bonds_accepted": 0, "angle_from_the_leaving_atom": 92}, {"atoms": "Ge6–F10", "group": "F", "length_ang": 1.83, "bond_order": 0.51, "charge": -0.59, "hydrogen_bonds_accepted": 1, "angle_from_the_leaving_atom": 89}, {"atoms": "Ge6–F11", "group": "F", "length_ang": 2.913, "bond_order": 0.06, "charge": -0.64, "hydrogen_bonds_accepted": 2, "angle_from_the_leaving_atom": 74}]}, {"point": "intermediate 4", "what": "an adduct", "molecules": "GeSiH₃O₄F₅²⁻ + H₃O⁺ + 2 H₂O", "free_energy_at_25_C_kJ_per_mol": {"ωB97M-V": -82.1, "PBE0-D3(BJ)": -70.8, "r²SCAN-D4": -96.6, "LC-ωPBE-D3(BJ)": -67.9, "ωB97M-V in C-PCM": -82.7}, "energy_without_thermal_terms_by_ωB97M-V_kJ_per_mol": -184.5, "centre": "Ge6", "centre's_charge": 1.86, "centre's_neighbours": [{"atoms": "Ge6–O5", "group": "O(Si), which leaves", "length_ang": 1.84, "bond_order": 0.58, "charge": -1.01, "hydrogen_bonds_accepted": 0}, {"atoms": "Ge6–F7", "group": "F", "length_ang": 1.841, "bond_order": 0.5, "charge": -0.63, "hydrogen_bonds_accepted": 1, "angle_from_the_leaving_atom": 92}, {"atoms": "Ge6–F8", "group": "F", "length_ang": 1.822, "bond_order": 0.53, "charge": -0.63, "hydrogen_bonds_accepted": 0, "angle_from_the_leaving_atom": 177}, {"atoms": "Ge6–F9", "group": "F", "length_ang": 1.823, "bond_order": 0.52, "charge": -0.64, "hydrogen_bonds_accepted": 0, "angle_from_the_leaving_atom": 92}, {"atoms": "Ge6–F10", "group": "F", "length_ang": 1.874, "bond_order": 0.45, "charge": -0.59, "hydrogen_bonds_accepted": 1, "angle_from_the_leaving_atom": 88}, {"atoms": "Ge6–F11", "group": "F", "length_ang": 1.863, "bond_order": 0.47, "charge": -0.6, "hydrogen_bonds_accepted": 1, "angle_from_the_leaving_atom": 91}]}, {"point": "saddle 5", "what": "Between the two ends of its descents, H18 moves from O12 to O5.", "unstable_mode_per_cm": "532i", "that_mode_mostly_changes": ["O12–H18", "O5–H18"], "free_energy_at_25_C_kJ_per_mol": {"ωB97M-V": -82.3, "PBE0-D3(BJ)": -74.2, "r²SCAN-D4": -100.2, "LC-ωPBE-D3(BJ)": -71.3, "ωB97M-V in C-PCM": -86.5}, "energy_without_thermal_terms_by_ωB97M-V_kJ_per_mol": -172.1, "note": "By ωB97M-V, with the thermal terms, it lies under a neighbouring minimum, and so is no barrier from that side.", "centre": "Ge6", "centre's_charge": 1.88, "centre's_neighbours": [{"atoms": "Ge6–O5", "group": "OH(Si), which leaves", "length_ang": 1.95, "bond_order": 0.45, "charge": -0.9, "hydrogen_bonds_accepted": 0}, {"atoms": "Ge6–F7", "group": "F", "length_ang": 1.846, "bond_order": 0.48, "charge": -0.6, "hydrogen_bonds_accepted": 1, "angle_from_the_leaving_atom": 89}, {"atoms": "Ge6–F8", "group": "F", "length_ang": 1.835, "bond_order": 0.5, "charge": -0.61, "hydrogen_bonds_accepted": 1, "angle_from_the_leaving_atom": 87}, {"atoms": "Ge6–F9", "group": "F", "length_ang": 1.811, "bond_order": 0.54, "charge": -0.63, "hydrogen_bonds_accepted": 0, "angle_from_the_leaving_atom": 89}, {"atoms": "Ge6–F10", "group": "F", "length_ang": 1.813, "bond_order": 0.54, "charge": -0.62, "hydrogen_bonds_accepted": 0, "angle_from_the_leaving_atom": 178}, {"atoms": "Ge6–F11", "group": "F", "length_ang": 1.816, "bond_order": 0.53, "charge": -0.63, "hydrogen_bonds_accepted": 0, "angle_from_the_leaving_atom": 90}], "other_changing_bonds": [{"atoms": "O5–H18", "length_ang": 1.188, "bond_order": 0.43}, {"atoms": "O12–H18", "length_ang": 1.231, "bond_order": 0.4}]}, {"point": "intermediate 5", "what": "an adduct", "molecules": "GeSiH₄O₄F₅⁻ + 3 H₂O", "free_energy_at_25_C_kJ_per_mol": {"ωB97M-V": -85.4, "PBE0-D3(BJ)": -74.5, "r²SCAN-D4": -99.1, "LC-ωPBE-D3(BJ)": -71.7, "ωB97M-V in C-PCM": -92.7}, "energy_without_thermal_terms_by_ωB97M-V_kJ_per_mol": -178.7, "centre": "Ge6", "centre's_charge": 1.89, "centre's_neighbours": [{"atoms": "Ge6–O5", "group": "OH(Si), which leaves", "length_ang": 1.995, "bond_order": 0.4, "charge": -0.84, "hydrogen_bonds_accepted": 0}, {"atoms": "Ge6–F7", "group": "F", "length_ang": 1.802, "bond_order": 0.56, "charge": -0.62, "hydrogen_bonds_accepted": 0, "angle_from_the_leaving_atom": 179}, {"atoms": "Ge6–F8", "group": "F", "length_ang": 1.812, "bond_order": 0.53, "charge": -0.62, "hydrogen_bonds_accepted": 0, "angle_from_the_leaving_atom": 87}, {"atoms": "Ge6–F9", "group": "F", "length_ang": 1.829, "bond_order": 0.51, "charge": -0.59, "hydrogen_bonds_accepted": 1, "angle_from_the_leaving_atom": 88}, {"atoms": "Ge6–F10", "group": "F", "length_ang": 1.806, "bond_order": 0.54, "charge": -0.62, "hydrogen_bonds_accepted": 0, "angle_from_the_leaving_atom": 88}, {"atoms": "Ge6–F11", "group": "F", "length_ang": 1.837, "bond_order": 0.5, "charge": -0.6, "hydrogen_bonds_accepted": 1, "angle_from_the_leaving_atom": 88}]}, {"point": "saddle 6", "what": "Between the two ends of its descents, Ge6–O5 breaks.", "unstable_mode_per_cm": "54i", "that_mode_mostly_changes": ["O5–Ge6"], "free_energy_at_25_C_kJ_per_mol": {"ωB97M-V": -44.9, "PBE0-D3(BJ)": -37.5, "r²SCAN-D4": -56.2, "LC-ωPBE-D3(BJ)": -30.5, "ωB97M-V in C-PCM": -51.0}, "energy_without_thermal_terms_by_ωB97M-V_kJ_per_mol": -135.3, "centre": "Ge6", "centre's_charge": 1.96, "centre's_neighbours": [{"atoms": "Ge6–O5", "group": "OH(Si), which leaves", "length_ang": 3.157, "bond_order": 0.04, "charge": -0.9, "hydrogen_bonds_accepted": 1}, {"atoms": "Ge6–F7", "group": "F", "length_ang": 1.781, "bond_order": 0.58, "charge": -0.56, "hydrogen_bonds_accepted": 1, "angle_from_the_leaving_atom": 73}, {"atoms": "Ge6–F8", "group": "F", "length_ang": 1.803, "bond_order": 0.56, "charge": -0.58, "hydrogen_bonds_accepted": 1, "angle_from_the_leaving_atom": 88}, {"atoms": "Ge6–F9", "group": "F", "length_ang": 1.767, "bond_order": 0.61, "charge": -0.57, "hydrogen_bonds_accepted": 0, "angle_from_the_leaving_atom": 70}, {"atoms": "Ge6–F10", "group": "F", "length_ang": 1.755, "bond_order": 0.62, "charge": -0.58, "hydrogen_bonds_accepted": 0, "angle_from_the_leaving_atom": 177}, {"atoms": "Ge6–F11", "group": "F", "length_ang": 1.805, "bond_order": 0.55, "charge": -0.58, "hydrogen_bonds_accepted": 1, "angle_from_the_leaving_atom": 83}]}, "the products' complex"], "barrier_at_25_C_kJ_per_mol": {"ωB97M-V": 40.5, "PBE0-D3(BJ)": 37.0, "r²SCAN-D4": 42.8, "LC-ωPBE-D3(BJ)": 41.2, "ωB97M-V in C-PCM": 41.7}}, "net_reaction": {"about": "That bond's reaction with the neutral reagent, between separate molecules in the continuum with no explicit water, each at 1 mol/L but for water, which is pure. Against eight measured equilibria, ωB97M-V's net reactions are 28 kJ/mol (109%) too favourable for the four in which HF replaces a borate's OH, and 6 (47%) off on average for the rest. Against the NBS tables (Wagman et al., J. Phys. Chem. Ref. Data 11, Suppl. 2, 1982), ωB97M-V in SMD hydrates a lone HF 14 kJ/mol (43%) too weakly, and a water 4 kJ/mol (16%) too strongly, which by itself makes the side with HF too high.", "smiles": "F + O[Si](O)(O)[O][Ge]([F])([F])[F] >> O[Si](O)(O)O + [F][Ge]([F])([F])[F]", "free_energy_at_25_C_kJ_per_mol": {"ωB97M-V": -5.7, "PBE0-D3(BJ)": -4.8, "r²SCAN-D4": -9.0, "LC-ωPBE-D3(BJ)": -3.4, "CCSD(T)": -2.5, "ωB97M-V in C-PCM": 2.8}, "energy_without_thermal_terms_by_ωB97M-V_kJ_per_mol": 3.2}, "other_saddles_or_held_points": {"about": "These are the structures' own B3LYP-D4 energies, with no thermal terms, above the separate reactants. None is on the paths above.", "list": [{"between": ["an adduct", "an adduct"], "is_a_saddle": true, "energy_kJ_per_mol": -127.0, "changing_bonds_ang": ["F–H 1.16", "O–H 1.19"]}, {"between": ["intermediate 2", "an adduct"], "is_a_saddle": true, "energy_kJ_per_mol": -118.0, "changing_bonds_ang": ["Ge–F 3.14", "F–H 1.20", "F–H 1.09", "O–H 1.03", "O–H 1.51"]}, {"between": ["the products' complex", "intermediate 4"], "is_a_saddle": false, "energy_kJ_per_mol": -114.5, "changing_bonds_ang": ["O–Ge 3.46"]}, {"between": ["the reactants' complex", "an adduct"], "is_a_saddle": false, "energy_kJ_per_mol": -65.3, "changing_bonds_ang": ["Ge–O 3.46"]}]}, "starts_in_the_search": 8544, "series": ["MF₃–OSi(OH)₃, in which what changes is the element M", "GeF₃–OSi(OH)₃ with each etchant"], "structures_ang": {"the separate cluster": ["O -0.431 0.231 -1.640", "Si -0.932 0.560 -0.124", "O -2.371 -0.083 0.269", "O -1.135 2.136 0.207", "O 0.266 -0.069 0.822", "Ge 1.712 -0.985 0.685", "F 2.953 -0.177 -0.208", "F 1.483 -2.523 -0.072", "F 2.355 -1.295 2.256", "H -0.976 0.481 -2.401", "H -2.523 -1.032 0.142", "H -0.402 2.755 0.065"], "held point 1": ["O -0.830 0.964 1.071", "Si -0.299 -0.573 1.235", "O 0.749 -0.801 2.445", "O -1.567 -1.550 1.468", "O 0.496 -0.985 -0.174", "Ge 0.645 -0.542 -1.818", "F -0.379 -1.508 -2.827", "F 2.250 -0.823 -2.396", "F 0.255 1.098 -2.210", "F 2.752 1.493 -0.154", "F 1.010 2.712 0.688", "O 3.273 -0.271 1.789", "O -3.324 -1.432 -0.550", "O -2.699 1.199 -0.999", "H -0.146 1.686 0.945", "H 1.716 -0.625 2.252", "H -2.265 -1.562 0.753", "H 1.910 2.102 0.246", "H 3.697 -1.052 1.402", "H 3.159 0.360 1.036", "H -3.019 -1.987 -1.284", "H -3.160 -0.501 -0.843", "H -2.038 1.230 -0.271", "H -2.184 1.370 -1.803"], "intermediate 1": ["O -0.397 -2.183 -1.790", "Si -0.667 -0.961 -0.753", "O -0.959 -1.604 0.725", "O -1.937 -0.159 -1.383", "O 0.591 0.088 -0.644", "Ge 2.080 0.307 0.267", "F 2.149 0.057 2.018", "F 3.497 0.844 -0.642", "F 1.698 2.069 0.605", "F 2.659 -1.418 0.068", "F -1.224 0.220 2.697", "O 1.800 -3.658 -1.235", "O -0.785 2.324 1.658", "O -2.435 2.387 -0.514", "H 0.377 -2.781 -1.626", "H -1.063 -0.985 1.483", "H -2.132 0.757 -1.073", "H -1.025 1.148 2.246", "H 2.267 -2.927 -0.779", "H 2.335 -3.848 -2.021", "H 0.125 2.302 1.286", "H -1.388 2.400 0.876", "H -2.200 3.061 -1.173", "H -3.366 2.560 -0.297"], "saddle 1": ["O 0.187 0.384 3.191", "Si 0.641 0.578 1.630", "O -0.268 1.703 0.844", "O 2.178 1.107 1.682", "O 0.520 -0.827 0.808", "Ge -0.557 -2.236 0.724", "F -0.102 -2.455 -1.032", "F -2.202 -2.726 0.270", "F 0.305 -3.692 1.227", "F 3.150 1.729 -0.794", "F -1.210 -1.908 2.401", "O 0.944 1.982 -1.665", "O -2.183 0.229 -0.269", "O 0.117 -0.323 -2.761", "H -0.402 -0.379 3.334", "H -1.100 1.319 0.460", "H 2.616 1.355 0.838", "H 0.421 2.062 -0.835", "H -0.737 -0.258 -3.215", "H 0.631 1.128 -2.079", "H -2.021 0.153 -1.223", "H -3.146 0.303 -0.178", "H 0.016 -1.067 -2.129", "H 2.200 1.838 -1.231"], "intermediate 2": ["O -0.983 -1.644 2.577", "Si -1.188 -1.165 1.020", "O -0.668 -2.327 -0.002", "O -2.803 -1.023 0.771", "O -0.448 0.255 0.713", "Ge 1.141 0.978 1.345", "F 0.412 1.603 2.880", "F 2.785 1.610 1.793", "F 0.780 2.519 0.451", "F 1.578 -0.625 2.135", "F -1.007 0.528 -3.193", "O -1.474 1.785 -1.210", "O 2.061 0.341 -0.335", "O 0.731 -1.162 -2.025", "H -0.066 -1.542 2.887", "H -0.168 -2.016 -0.795", "H -3.301 -0.416 1.338", "H -1.135 1.217 -0.461", "H -0.905 2.573 -1.172", "H -1.214 1.099 -2.346", "H 2.920 -0.083 -0.175", "H 1.549 -0.248 -0.976", "H 1.277 -1.660 -2.654", "H 0.126 -0.598 -2.563"], "saddle 2": ["O 1.929 -1.072 -2.414", "Si 1.030 0.071 -1.676", "O -0.459 -0.128 -2.288", "O 1.709 1.524 -1.981", "O 1.016 -0.201 -0.032", "Ge 0.624 1.097 1.402", "F 1.180 -0.130 2.603", "F 2.296 1.761 1.210", "F -0.001 2.211 0.090", "F -1.392 -1.964 2.055", "F 0.233 2.311 2.685", "O -2.571 0.627 -0.744", "O 0.657 -2.487 0.720", "O -1.153 0.364 1.541", "H 2.890 -1.060 -2.293", "H -1.244 0.158 -1.759", "H 1.345 2.259 -1.458", "H -0.196 -2.386 1.272", "H -3.348 0.046 -0.795", "H -2.905 1.521 -0.928", "H 0.440 -3.070 -0.025", "H 0.871 -1.282 0.296", "H -1.699 0.511 0.723", "H -1.252 -0.682 1.797"], "intermediate 3": ["O 1.922 -1.073 -2.443", "Si 1.021 0.059 -1.697", "O -0.475 -0.167 -2.272", "O 1.672 1.524 -1.989", "O 1.045 -0.198 -0.042", "Ge 0.581 1.126 1.439", "F 1.186 -0.102 2.619", "F 2.259 1.777 1.229", "F 0.010 2.222 0.082", "F -1.445 -1.892 2.124", "F 0.211 2.356 2.710", "O -2.572 0.685 -0.783", "O 0.702 -2.596 0.730", "O -1.128 0.370 1.541", "H 2.885 -1.053 -2.336", "H -1.257 0.159 -1.758", "H 1.306 2.242 -1.442", "H -0.124 -2.497 1.265", "H -3.371 0.136 -0.845", "H -2.867 1.589 -0.981", "H 0.468 -3.184 -0.006", "H 0.926 -1.185 0.261", "H -1.667 0.541 0.731", "H -1.288 -0.837 1.864"], "saddle 3": ["O 1.954 -0.873 -2.976", "Si 1.034 -0.141 -1.834", "O -0.479 -0.600 -2.244", "O 1.269 1.477 -1.934", "O 1.421 -0.572 -0.308", "Ge 0.429 1.499 1.854", "F 0.853 0.383 3.206", "F 2.165 1.721 1.550", "F 0.129 2.477 0.330", "F -1.388 -1.823 2.184", "F -0.065 2.829 2.908", "O -2.367 0.801 -0.823", "O 0.606 -2.947 0.656", "O -0.969 0.444 1.460", "H 2.917 -0.821 -2.890", "H -1.219 -0.140 -1.783", "H 0.923 1.996 -1.179", "H -0.158 -2.686 1.211", "H -3.263 0.434 -0.758", "H -2.483 1.712 -1.140", "H 0.231 -3.507 -0.041", "H 1.125 -1.463 0.023", "H -1.459 0.666 0.625", "H -1.205 -0.868 1.904"], "the products' complex": ["O 1.677 1.598 0.484", "Si 0.558 1.309 1.635", "O 0.050 -0.245 1.572", "O 1.188 1.770 3.069", "O -0.843 2.144 1.432", "Ge -0.050 -1.088 -2.338", "F 1.021 -1.343 -3.770", "F 1.068 0.246 -1.734", "F -1.056 0.152 -3.193", "F -1.173 -2.410 -2.861", "F 0.904 -2.293 -1.338", "O -2.633 1.336 -0.563", "O -1.191 -0.821 -0.756", "O 1.830 -2.131 1.200", "H 1.525 1.144 -0.376", "H 0.747 -0.970 1.549", "H 2.123 1.595 3.252", "H -2.104 1.710 0.178", "H -3.511 1.165 -0.189", "H -0.715 -0.705 0.112", "H 1.657 -2.966 1.663", "H -0.821 3.111 1.507", "H 1.560 -2.290 0.268", "H -1.813 -0.019 -0.803"], "saddle 4": ["O 2.852 -0.983 -2.004", "Si 1.754 -0.753 -0.812", "O 2.630 -0.237 0.487", "O 0.955 -2.140 -0.513", "O 0.712 0.473 -1.065", "Ge -0.710 0.694 -2.122", "F -0.272 1.817 -3.419", "F -2.429 0.320 -2.377", "F -0.295 -0.779 -3.096", "F -1.269 2.058 -1.039", "F -1.460 -1.341 -0.177", "O -2.263 2.121 1.468", "O 1.061 -0.017 2.775", "O -1.411 -0.302 1.952", "H 2.558 -1.427 -2.813", "H 3.460 -0.692 0.695", "H -0.020 -1.988 -0.357", "H -3.230 2.191 1.444", "H -1.975 2.169 0.530", "H 1.321 -0.725 3.384", "H -0.452 -0.213 2.260", "H 1.682 -0.090 2.014", "H -1.431 -0.792 0.955", "H -1.769 0.636 1.827"], "intermediate 4": ["O 0.229 -3.097 -0.849", "Si 0.425 -1.720 0.025", "O 2.021 -1.618 0.454", "O -0.507 -1.853 1.370", "O 0.144 -0.382 -0.811", "Ge -1.203 0.195 -1.925", "F -1.823 -1.521 -2.171", "F -2.530 0.850 -2.988", "F -0.124 0.074 -3.390", "F -0.614 1.949 -1.626", "F -2.368 0.400 -0.486", "O 0.478 2.280 0.683", "O 2.706 1.054 0.739", "O -1.266 0.795 1.870", "H -0.535 -3.055 -1.452", "H 2.354 -2.196 1.157", "H -0.768 -0.999 1.777", "H 1.391 1.785 0.714", "H 0.114 2.192 -0.252", "H 3.173 1.187 1.579", "H -0.175 1.747 1.261", "H 2.543 0.082 0.676", "H -1.840 0.696 1.070", "H -1.826 1.154 2.576"], "saddle 5": ["O -1.433 2.274 -1.710", "Si -0.603 0.878 -1.561", "O 1.008 1.068 -1.654", "O -1.134 -0.019 -2.821", "O -0.987 0.117 -0.134", "Ge -1.427 0.919 1.588", "F 0.253 0.443 2.188", "F -0.723 2.487 0.946", "F -2.060 -0.689 2.130", "F -1.778 1.686 3.193", "F -3.063 1.391 0.957", "O -0.505 -2.252 -0.075", "O 2.337 0.297 0.550", "O 2.093 -2.309 -0.215", "H -1.400 2.833 -0.914", "H 1.561 0.841 -0.861", "H -0.566 -0.728 -3.156", "H -0.778 -1.052 -0.096", "H -0.886 -2.692 -0.853", "H 1.642 0.404 1.242", "H 2.315 -1.397 0.098", "H 3.126 0.756 0.874", "H 2.503 -2.910 0.427", "H 0.504 -2.343 -0.143"], "intermediate 5": ["O 2.160 -0.738 1.113", "Si 1.958 0.020 -0.298", "O 3.055 1.225 -0.264", "O 2.144 -0.918 -1.613", "O 0.385 0.606 -0.357", "Ge -0.789 1.015 -1.917", "F -1.856 1.365 -3.327", "F 0.662 1.778 -2.691", "F -2.135 0.150 -1.032", "F -1.223 2.559 -1.086", "F -0.287 -0.600 -2.632", "O 0.262 -2.491 1.725", "O -2.049 -1.020 1.408", "O -0.563 1.183 1.905", "H 1.473 -1.416 1.381", "H 3.171 1.764 -1.061", "H 1.344 -1.017 -2.172", "H -2.173 -0.698 0.488", "H -0.602 -2.021 1.636", "H 0.296 -2.790 2.646", "H -2.917 -1.325 1.711", "H -1.075 2.007 1.912", "H -1.226 0.454 1.963", "H -0.017 0.908 0.562"], "saddle 6": ["O 1.464 1.442 2.648", "Si 0.695 1.368 1.202", "O -0.684 2.193 1.524", "O 1.604 2.043 0.038", "O 0.357 -0.164 0.716", "Ge -1.966 -0.387 -1.409", "F -2.037 1.255 -0.724", "F -0.802 0.244 -2.634", "F -1.054 -1.900 -1.370", "F -3.301 -0.552 -2.538", "F -2.908 -0.960 0.020", "O -1.292 -1.679 2.154", "O 2.322 -1.578 -0.628", "O 1.931 0.657 -2.222", "H 2.391 1.162 2.688", "H -1.380 2.081 0.853", "H 1.735 1.560 -0.827", "H -1.543 -1.281 3.002", "H -2.049 -1.511 1.559", "H -0.206 -0.732 1.313", "H 1.595 -1.190 -0.088", "H 1.957 -2.402 -0.986", "H 2.168 -0.201 -1.797", "H 1.001 0.532 -2.493"]}, "run_times": ["search by a learned potential (OrbMol-v2) plus a model of solvation (24 atoms): 637 s on 32 vCPUs (Intel Xeon).", "convergence of saddles, with the descents to their ends, by B3LYP-D4 in C-PCM water, in PySCF, 11 runs (24 atoms): 288 to 1,427 s each on 8 vCPUs (AMD EPYC, Intel Xeon).", "relaxation of the lowest candidates by B3LYP-D4 in C-PCM water, in PySCF, 11 runs (12 to 24 atoms): 58 to 831 s each on 8 vCPUs (AMD EPYC, Intel Xeon).", "vibrations by B3LYP-D4 in C-PCM water, in PySCF, 15 runs (12 to 24 atoms): 109 to 1,472 s each on 16 vCPUs (AMD EPYC, Intel Xeon).", "def2-TZVPD single points in PySCF, in four functionals in SMD water, and in ωB97M-V also in C-PCM and a vacuum, 18 runs (24 atoms): 478 to 786 s each on 8 vCPUs (AMD EPYC, Intel Xeon).", "search by a learned potential (OrbMol-v2) plus a model of solvation, 2 runs (12 atoms): 94 to 333 s each on 16 vCPUs (AMD EPYC, Intel Xeon).", "relaxation of the lowest candidates by B3LYP-D4 in C-PCM water, in PySCF, 4 runs (2 to 12 atoms): 12 to 105 s each on 4 vCPUs (AMD EPYC, Intel Xeon).", "vibrations by B3LYP-D4 in C-PCM water, in PySCF, 4 runs (2 to 12 atoms): 7 to 189 s each on 4 vCPUs (AMD EPYC).", "search by a learned potential (OrbMol-v2) plus a model of solvation, 3 runs (2 to 9 atoms): 11 to 208 s each on 4 vCPUs (AMD EPYC).", "def2-TZVPD single points in PySCF, in four functionals in SMD water, and in ωB97M-V also in C-PCM and a vacuum, 5 runs (2 to 12 atoms): 11 to 450 s each on 4 vCPUs (AMD EPYC, Intel Xeon)."]}